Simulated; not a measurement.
{"material": "amorphous SiO₂/largely crystalline HfO₂ with an oxide layer of 50% Al and 50% Ta, at 10.9×10¹⁴ cations/cm²", "family": "thinner and thicker dipole layers between amorphous silica and largely crystalline hafnia", "design": {"dopant": "Ta", "codopant": "Al", "share": 50, "cations": 12}, "added_cations_1e14_per_cm2": {"Al": 5.44, "Ta": 5.44}, "method": "Learned potentials made this structure. NEP89 quenched the two films, and PET-MAD relaxed them, and then, with every mass set to 25 u, melted the middle of the stack at 5000 K, held it at 3200 K for 4.5 ps, cooled it to 1400 K in 9 ps and then to 100 K, and relaxed it. r²SCAN at 500 eV (PAW, Γ point, dipole correction) then relaxed it for up to 12 steps, towards 0.12 eV/Å. Atoms tagged 0 stayed where the potentials put them, and those tagged 2 moved as one body. The undoped stacks' and crystalline oxides' values were calculated beforehand in the DFT code, with the same PAW files. A threshold shift is the vacuum step of a blank, which is the same stack with a layer of HfO₂, less this stack's. The blank's layer has as many cations as this one. What HSE06 adds to the blank is taken from a blank with eight. No cell was tested for whether bonds still join the silica to the hafnia.", "check_against_measurements": "At this dose the method failed its check. With La, Al and Y, mean shifts from the blank were 0.37 V off, where predicting no shift gives 0.29, though the three came out in the measured order. From the stack with no layer, which wasn't the check's zero, they were 0.20 V off. The measured values were interpolated or scaled from other doses, and the other elements and quantities are unchecked at this one. Measured with Al alone, in other stacks: +40 mV for each 10¹⁴/cm² (Suarez-Segovia et al., IEEE Electron Device Letters), and +0.12 V for 0.56 nm of its oxide (Zheng et al., IEEE Transactions on Electron Devices, 2022). Measured with Ta alone, in other stacks: about +0.1 V from a cap of unknown dose (Sato et al., VLSI Symposium 2008).", "limits": "There is no silicon channel, gate metal or fixed charge, and the layer was put at the interface by hand. The potentials have no explicit long-range electrostatics. PET-MAD's energies favour large dipoles more than r²SCAN's do, so it probably exaggerates differences between layers. The slab's free faces can set its gap. The melt's height is fixed by an assumed volume for each oxide, which the added thickness mostly repeats.", "note": "This is one small glass. Its step scatters from glass to glass by 0.6 to 1.2 V, depending on the layer, so only the mean of many is a prediction. A state's shares are as the DFT code divides it among the atoms, and another division would give other shares.", "zero_of_the_shifts": "The blank only adds HfO₂ to HfO₂, which should shift nothing, yet its vacuum step lies 0.41 ± 0.05 V from that of the stack with no layer, for an unknown cause. So the zero of these shifts is unsure by about that much, and those from the blank were mostly more negative than the measured ones.", "threshold_shift_of_all_cells_V": {"mean": 0.024, "standard_error": 0.073, "cells": 128, "mean_from_the_stack_with_no_layer": 0.434}, "r2SCAN": {"vacuum_step_hafnia_less_silica_eV": -1.843, "slab_gap_eV": 2.779, "highest_filled_state_shares": {"O": 0.95, "Si": 0.05, "Hf": 0.0, "Al": 0.0, "Ta": 0.0}, "lowest_empty_state_shares": {"O": 0.37, "Si": 0.0, "Hf": 0.09, "Al": 0.0, "Ta": 0.54}, "threshold_shift_V": 0.187, "largest_force_left_eV_per_angstrom": 0.104, "dopants": {"Al": {"effective_coordination_number": 3.9, "oxygen_bond_angstrom": 1.77, "share_of_its_oxygens_on_Si": 0.33, "share_of_its_oxygens_on_Hf": 0.22}, "Ta": {"effective_coordination_number": 4.47, "oxygen_bond_angstrom": 1.899, "share_of_its_oxygens_on_Si": 0.19, "share_of_its_oxygens_on_Hf": 0.29}}, "Si_O_Si_bridges": 44, "oxygens_on_one_Si": 9, "O_O_bonds": 0}, "structure_from_the_learned_potentials": {"cell_angstrom": [10.5, 10.5, 30.0], "elements": "O Si O O Si O O O O O O O Si Si O O Si Si O O Si O O O O O O Si Si O Si Si O Si Si Si O Si O O O Si Si O O O O O Si Si O O Si Si O O O O O O Si O O O O Si O O O O Si O O O O Hf O O Hf O O O O O O O Hf O O O O O O Hf O O O O Hf O O O Hf Hf O O Hf Hf O O O O O O O O Hf O Hf O Hf Hf O Hf O Hf O Hf O Hf Hf O Hf O O Hf O Hf Hf O O Hf O Hf Al O Ta O O O O Ta O O O O O Ta Ta Al O O Al O O O Al Al O O O Al O Ta O Ta O O O O", "tags": "111010100010011100000100100111111011000101011111000100100001010010110010122222112211112221212122112212111122211111121222122221212111212122211211111111111111111111111111111111111111", "positions_angstrom": [[2.455, 5.194, 10.341], [1.488, 5.398, 11.634], [7.488, 2.692, 11.377], [10.174, 3.996, 5.112], [7.265, 10.052, 12.799], [6.128, 1.006, 5.589], [5.743, 1.547, 10.092], [4.032, 7.667, 8.213], [0.287, 7.834, 7.427], [8.171, 8.088, 7.777], [5.789, 9.841, 12.145], [9.475, 1.37, 5.503], [5.433, 10.312, 6.484], [3.081, 3.933, 9.418], [9.846, 8.494, 9.768], [10.104, 1.752, 10.874], [9.619, 8.668, 8.177], [2.504, 10.096, 6.745], [2.319, 4.42, 5.49], [2.261, 8.677, 5.943], [0.765, 8.012, 5.883], [7.013, 6.831, 9.895], [1.303, 0.606, 6.372], [10.314, 9.224, 5.272], [7.786, 6.093, 12.416], [5.412, 8.695, 6.166], [7.575, 3.194, 5.413], [3.886, 1.796, 13.4], [4.798, 8.599, 11.884], [4.285, 3.367, 10.237], [6.588, 6.089, 11.282], [8.441, 1.518, 10.843], [10.103, 4.134, 9.723], [4.936, 7.294, 6.909], [5.731, 2.941, 11.068], [0.504, 3.001, 10.423], [6.409, 2.52, 7.716], [6.594, 1.3, 8.777], [6.242, 6.45, 7.356], [1.828, 2.818, 9.518], [8.523, 5.543, 8.335], [0.609, 8.007, 10.66], [10.264, 0.127, 6.156], [8.129, 1.152, 9.288], [0.378, 6.54, 11.34], [1.865, 5.461, 13.206], [6.056, 4.61, 11.154], [5.456, 7.129, 11.84], [9.132, 2.937, 5.82], [0.816, 5.0, 5.744], [6.099, 10.469, 7.966], [1.868, 7.751, 9.696], [6.217, 2.586, 6.09], [9.75, 4.507, 8.209], [9.63, 7.948, 14.671], [9.269, 3.171, 7.424], [0.504, 5.069, 7.342], [4.152, 6.164, 6.032], [0.719, 6.55, 5.179], [3.952, 8.965, 10.56], [3.755, 4.588, 6.263], [5.106, 2.342, 12.504], [2.544, 9.824, 8.337], [3.454, 4.271, 7.826], [0.958, 9.118, 11.748], [7.463, 6.754, 8.348], [6.359, 0.93, 17.116], [7.177, 0.427, 14.174], [3.888, 0.28, 6.343], [4.923, 3.544, 5.764], [3.141, 8.576, 9.204], [9.679, 10.195, 7.619], [0.557, 0.013, 14.232], [2.752, 2.582, 22.868], [0.026, 2.574, 23.063], [4.156, 7.823, 23.359], [2.784, 0.825, 24.82], [8.036, 0.825, 24.82], [10.361, 0.784, 19.632], [1.065, 9.635, 19.172], [0.02, 6.07, 23.068], [8.03, 4.324, 24.834], [1.416, 4.408, 20.365], [1.326, 0.853, 21.06], [3.843, 0.791, 17.709], [3.864, 4.336, 21.195], [9.403, 4.32, 23.359], [2.78, 4.322, 24.829], [0.345, 0.819, 24.878], [2.822, 3.674, 16.706], [2.743, 6.068, 22.871], [9.635, 8.167, 17.429], [7.993, 6.068, 22.873], [7.867, 6.066, 20.784], [8.003, 2.584, 22.873], [0.026, 9.568, 23.06], [3.886, 7.88, 21.264], [6.445, 6.2, 19.273], [1.494, 2.573, 24.451], [8.033, 7.821, 24.824], [3.848, 6.185, 19.241], [5.591, 7.828, 24.888], [10.247, 4.214, 19.148], [10.244, 7.954, 19.442], [4.459, 0.901, 14.692], [1.336, 7.758, 20.892], [4.156, 4.324, 23.358], [6.745, 2.576, 24.456], [5.272, 9.573, 23.067], [3.816, 2.82, 19.107], [6.611, 0.914, 20.861], [9.934, 0.398, 16.476], [9.137, 7.838, 21.194], [9.151, 4.296, 21.176], [4.471, 5.688, 14.384], [0.341, 7.822, 24.883], [5.232, 4.44, 19.458], [5.596, 0.824, 24.881], [9.408, 7.819, 23.356], [5.589, 4.324, 24.887], [7.637, 9.657, 20.811], [4.162, 0.826, 23.355], [2.781, 7.821, 24.826], [6.74, 6.073, 24.459], [5.277, 2.577, 23.066], [7.744, 2.642, 20.768], [5.269, 6.076, 23.072], [2.462, 9.576, 20.707], [2.75, 9.572, 22.87], [5.265, 7.769, 19.752], [2.501, 6.093, 20.756], [8.771, 5.382, 14.908], [1.492, 9.569, 24.451], [9.185, 2.49, 19.292], [8.002, 9.572, 22.871], [2.558, 2.559, 20.678], [0.338, 4.32, 24.885], [9.413, 0.82, 23.353], [6.743, 9.573, 24.453], [3.85, 0.735, 20.793], [8.227, 2.671, 15.695], [1.489, 6.068, 24.455], [6.619, 4.387, 21.007], [5.382, 0.999, 19.063], [2.649, 2.18, 17.664], [1.372, 6.804, 18.501], [8.095, 6.939, 14.07], [8.312, 0.213, 11.784], [5.315, 4.682, 17.4], [9.033, 9.697, 19.379], [0.276, 3.047, 14.73], [2.694, 7.71, 17.598], [6.394, 2.745, 19.156], [5.527, 3.175, 15.245], [2.77, 0.887, 12.615], [1.582, 8.648, 16.372], [3.952, 8.418, 13.326], [4.306, 4.44, 15.915], [10.28, 9.078, 16.019], [0.506, 1.347, 15.39], [9.349, 6.051, 19.334], [3.05, 3.07, 14.009], [1.521, 3.786, 13.66], [9.128, 0.858, 21.275], [7.796, 8.594, 13.118], [6.648, 7.85, 21.184], [9.431, 3.958, 15.692], [1.426, 10.353, 12.77], [6.104, 9.54, 19.272], [0.903, 3.767, 11.862], [1.305, 2.224, 18.882], [3.585, 0.19, 16.068], [3.525, 8.791, 18.912], [6.683, 1.698, 15.497], [4.052, 8.949, 16.094], [4.591, 7.496, 14.864], [2.052, 1.177, 16.19], [3.607, 6.52, 16.437], [10.167, 4.223, 17.229], [6.451, 7.385, 15.029]]}, "structure_after_r2SCAN": {"cell_angstrom": [10.5, 10.5, 30.0], "elements": "O Si O O Si O O O O O O O Si Si O O Si Si O O Si O O O O O O Si Si O Si Si O Si Si Si O Si O O O Si Si O O O O O Si Si O O Si Si O O O O O O Si O O O O Si O O O O Si O O O O Hf O O Hf O O O O O O O Hf O O O O O O Hf O O O O Hf O O O Hf Hf O O Hf Hf O O O O O O O O Hf O Hf O Hf Hf O Hf O Hf O Hf O Hf Hf O Hf O O Hf O Hf Hf O O Hf O Hf Al O Ta O O O O Ta O O O O O Ta Ta Al O O Al O O O Al Al O O O Al O Ta O Ta O O O O", "tags": "111010100010011100000100100111111011000101011111000100100001010010110010122222112211112221212122112212111122211111121222122221212111212122211211111111111111111111111111111111111111", "positions_angstrom": [[2.522, 5.233, 10.305], [1.557, 5.463, 11.588], [7.574, 2.911, 11.113], [10.174, 3.996, 5.112], [7.377, 10.105, 12.742], [6.128, 1.006, 5.589], [5.784, 1.554, 10.11], [4.032, 7.667, 8.213], [0.287, 7.834, 7.427], [8.171, 8.088, 7.777], [5.851, 9.924, 12.195], [9.475, 1.37, 5.503], [5.433, 10.312, 6.484], [3.128, 3.953, 9.404], [9.882, 8.519, 9.77], [10.138, 1.832, 10.787], [9.619, 8.668, 8.177], [2.504, 10.096, 6.745], [2.319, 4.42, 5.49], [2.261, 8.677, 5.943], [0.765, 8.012, 5.883], [6.977, 6.874, 9.879], [1.303, 0.606, 6.372], [10.314, 9.224, 5.272], [7.817, 6.132, 12.36], [5.412, 8.695, 6.166], [7.575, 3.194, 5.413], [4.088, 1.849, 13.317], [4.831, 8.738, 11.83], [4.359, 3.39, 10.18], [6.582, 6.172, 11.288], [8.49, 1.642, 10.728], [10.17, 4.207, 9.716], [4.936, 7.294, 6.909], [5.816, 3.03, 10.998], [0.563, 3.066, 10.403], [6.409, 2.52, 7.716], [6.594, 1.3, 8.777], [6.242, 6.45, 7.356], [1.889, 2.841, 9.522], [8.523, 5.543, 8.335], [0.647, 8.054, 10.666], [10.264, 0.127, 6.156], [8.146, 1.143, 9.224], [0.415, 6.584, 11.347], [2.019, 5.54, 13.134], [5.98, 4.72, 11.212], [5.502, 7.271, 11.885], [9.132, 2.937, 5.82], [0.816, 5.0, 5.744], [6.099, 10.469, 7.966], [1.928, 7.77, 9.739], [6.217, 2.586, 6.09], [9.75, 4.507, 8.209], [9.721, 8.127, 14.546], [9.269, 3.171, 7.424], [0.504, 5.069, 7.342], [4.152, 6.164, 6.032], [0.719, 6.55, 5.179], [4.039, 9.076, 10.48], [3.755, 4.588, 6.263], [5.331, 2.381, 12.46], [2.544, 9.824, 8.337], [3.454, 4.271, 7.826], [1.028, 9.167, 11.744], [7.463, 6.754, 8.348], [6.554, 1.196, 16.992], [7.36, 0.351, 14.195], [3.888, 0.28, 6.343], [4.923, 3.544, 5.764], [3.169, 8.601, 9.19], [9.679, 10.195, 7.619], [0.739, 0.095, 14.176], [2.917, 2.967, 22.582], [0.192, 2.959, 22.777], [4.322, 8.208, 23.072], [2.95, 1.21, 24.533], [8.201, 1.211, 24.533], [10.512, 1.138, 19.291], [1.204, 9.968, 18.928], [0.185, 6.455, 22.781], [8.195, 4.71, 24.548], [1.585, 4.741, 20.131], [1.485, 1.222, 20.754], [4.024, 1.042, 17.577], [4.04, 4.758, 20.895], [9.568, 4.706, 23.072], [2.946, 4.707, 24.543], [0.511, 1.204, 24.592], [3.024, 3.886, 16.426], [2.909, 6.453, 22.585], [9.727, 8.392, 17.267], [8.159, 6.453, 22.587], [8.005, 6.432, 20.511], [8.168, 2.969, 22.587], [0.192, 9.954, 22.773], [4.06, 8.214, 20.977], [6.584, 6.562, 19.001], [1.659, 2.958, 24.164], [8.198, 8.206, 24.538], [3.993, 6.557, 18.883], [5.757, 8.213, 24.602], [10.428, 4.61, 18.888], [10.404, 8.309, 19.222], [4.712, 1.04, 14.638], [1.503, 8.143, 20.693], [4.322, 4.71, 23.072], [6.91, 2.961, 24.169], [5.438, 9.958, 22.78], [4.002, 3.152, 18.858], [6.791, 1.297, 20.632], [10.189, 0.597, 16.453], [9.288, 8.22, 20.931], [9.323, 4.664, 20.91], [4.678, 5.851, 14.141], [0.507, 8.207, 24.597], [5.413, 4.79, 19.19], [5.761, 1.21, 24.595], [9.573, 8.204, 23.069], [5.754, 4.71, 24.601], [7.801, 10.025, 20.54], [4.327, 1.212, 23.068], [2.946, 8.206, 24.54], [6.905, 6.459, 24.172], [5.443, 2.962, 22.779], [7.946, 3.017, 20.491], [5.435, 6.461, 22.786], [2.606, 9.935, 20.433], [2.916, 9.957, 22.584], [5.435, 8.147, 19.481], [2.651, 6.466, 20.458], [8.898, 5.526, 14.749], [1.658, 9.954, 24.164], [9.371, 2.88, 19.007], [8.168, 9.957, 22.585], [2.706, 2.915, 20.406], [0.504, 4.705, 24.598], [9.578, 1.206, 23.067], [6.908, 9.958, 24.166], [4.028, 1.105, 20.588], [8.431, 2.778, 15.469], [1.654, 6.454, 24.168], [6.792, 4.757, 20.743], [5.552, 1.382, 18.898], [2.855, 2.436, 17.423], [1.524, 7.026, 18.412], [8.199, 7.081, 13.942], [8.314, 0.448, 11.779], [5.512, 4.983, 17.136], [9.174, 10.05, 19.105], [0.463, 3.153, 14.631], [2.896, 7.844, 17.424], [6.582, 3.119, 18.905], [5.76, 3.34, 15.064], [3.0, 0.864, 12.598], [1.687, 8.698, 16.209], [3.846, 8.592, 13.191], [4.531, 4.62, 15.656], [10.427, 9.262, 15.857], [0.706, 1.478, 15.288], [9.484, 6.404, 19.094], [3.24, 3.146, 13.824], [1.706, 3.867, 13.577], [9.305, 1.236, 20.973], [7.986, 8.642, 12.816], [6.811, 8.21, 20.912], [9.593, 4.105, 15.494], [1.703, 10.28, 12.79], [6.248, 9.914, 19.055], [0.981, 3.832, 11.834], [1.5, 2.553, 18.596], [3.796, 0.34, 15.984], [3.631, 9.09, 18.652], [6.866, 1.814, 15.327], [4.195, 9.09, 15.969], [4.69, 7.654, 14.652], [2.288, 1.345, 16.005], [3.718, 6.68, 16.143], [10.356, 4.536, 16.978], [6.563, 7.617, 14.864]]}, "run_times": ["melt and quench of 2 cells with the learned potential PET-MAD, 64 runs (180 atoms): 3,320 to 6,117 s each on 4 vCPUs (AMD EPYC, Intel Xeon).", "r²SCAN relaxation, 128 runs (180 atoms): 128 to 906 s each on 16 vCPUs (AMD EPYC, Intel Xeon).", "HSE06 single point, 4 runs (180 atoms): 454 to 671 s each on 16 vCPUs (AMD EPYC)."]}